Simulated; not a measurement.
{"formula": "Na2Ti3O7", "space_group": "P2_1/m", "property": "infrared spectrum", "method": {"name": "r²SCAN, from the harmonic vibrations at Γ and the Born charges", "program": "dft", "known_error": "In our tests of r²SCAN on 200 measured infrared and Raman lines of 41 crystals, half of the frequencies were within 1.6% and nine in ten within 7%, soft ones worst, but no intensity was compared with a measurement."}, "notes": ["By symmetry, the optical modes are 24Ag + 12Bg, seen in Raman spectra alone; and 11Au + 22Bu, seen in infrared spectra alone.", "Only a few kinds of bond are examined in naming a mode's motion, so it may also stretch others.", "The lines are at their harmonic, transverse frequencies. Stability away from Γ wasn't calculated. Intensities are areas, averaged over directions and for a mole of the formula as it's written. A relative one has the largest as 100, and is null where symmetry forbids the line. Brackets give the direction of the field that is absorbed. Only the main shares of the kinetic energy are given.", "The remaining notes are on the crystal's structure and ground state.", "In a wide-gap oxide of Ti, V, Nb, Ta, Mo or W, the gap in r²SCAN is typically 0 to 15% below the measured edge of absorption, by our tests."], "values": {"infrared_active_lines": 33, "strongest_line_cm-1": 432, "its_intensity_km_per_mol": 3518, "total_intensity_km_per_mol": 15030, "highest_polar_longitudinal_frequency_cm-1": 955, "lines": [{"frequency_cm-1": 69, "symmetry": "Ag", "relative_intensity": null, "raman_active": true, "kinetic_energy": "Na 91%"}, {"frequency_cm-1": 70, "symmetry": "Bu (⊥ b)", "relative_intensity": 7, "raman_active": false, "kinetic_energy": "Na 87%"}, {"frequency_cm-1": 101, "symmetry": "Bg", "relative_intensity": null, "raman_active": true, "kinetic_energy": "Na 37%, Ti 33%, O 29%"}, {"frequency_cm-1": 112, "symmetry": "Ag", "relative_intensity": null, "raman_active": true, "kinetic_energy": "Ti 61%, Na 23%, O 16%"}, {"frequency_cm-1": 116, "symmetry": "Au (∥ b)", "relative_intensity": 3, "raman_active": false, "kinetic_energy": "Na 80%"}, {"frequency_cm-1": 116, "symmetry": "Bu (⊥ b)", "relative_intensity": 2, "raman_active": false, "kinetic_energy": "Na 89%"}, {"frequency_cm-1": 118, "symmetry": "Au (∥ b)", "relative_intensity": 0, "raman_active": false, "kinetic_energy": "Na 51%, Ti 32%, O 17%"}, {"frequency_cm-1": 119, "symmetry": "Bg", "relative_intensity": null, "raman_active": true, "kinetic_energy": "Na 81%"}, {"frequency_cm-1": 139, "symmetry": "Ag", "relative_intensity": null, "raman_active": true, "kinetic_energy": "Na 71%, Ti 20%"}, {"frequency_cm-1": 152, "symmetry": "Au (∥ b)", "relative_intensity": 0, "raman_active": false, "kinetic_energy": "Na 40%, O 37%, Ti 23%"}, {"frequency_cm-1": 153, "symmetry": "Bu (⊥ b)", "relative_intensity": 0, "raman_active": false, "kinetic_energy": "O 53%, Ti 42%"}, {"frequency_cm-1": 154, "symmetry": "Ag", "relative_intensity": null, "raman_active": true, "kinetic_energy": "O 54%, Ti 32%"}, {"frequency_cm-1": 155, "symmetry": "Bg", "relative_intensity": null, "raman_active": true, "kinetic_energy": "Na 67%, O 17%, Ti 15%"}, {"frequency_cm-1": 170, "symmetry": "Ag", "relative_intensity": null, "raman_active": true, "kinetic_energy": "Ti 36%, Na 34%, O 30%"}, {"frequency_cm-1": 173, "symmetry": "Bg", "relative_intensity": null, "raman_active": true, "kinetic_energy": "Ti 73%, O 24%"}, {"frequency_cm-1": 193, "symmetry": "Bu (⊥ b)", "relative_intensity": 0, "raman_active": false, "kinetic_energy": "Na 52%, O 35%"}, {"frequency_cm-1": 196, "symmetry": "Bg", "relative_intensity": null, "raman_active": true, "kinetic_energy": "Ti 61%, O 38%"}, {"frequency_cm-1": 196, "symmetry": "Au (∥ b)", "relative_intensity": 0, "raman_active": false, "kinetic_energy": "Ti 67%, O 25%"}, {"frequency_cm-1": 200, "symmetry": "Bu (⊥ b)", "relative_intensity": 22, "raman_active": false, "kinetic_energy": "Na 58%, Ti 21%, O 21%"}, {"frequency_cm-1": 217, "symmetry": "Ag", "relative_intensity": null, "raman_active": true, "kinetic_energy": "Na 56%, O 37%"}, {"frequency_cm-1": 219, "symmetry": "Au (∥ b)", "relative_intensity": 1, "raman_active": false, "kinetic_energy": "O 79%, Ti 17%"}, {"frequency_cm-1": 223, "symmetry": "Bg", "relative_intensity": null, "raman_active": true, "kinetic_energy": "O 83%"}, {"frequency_cm-1": 230, "symmetry": "Ag", "relative_intensity": null, "raman_active": true, "kinetic_energy": "Ti 43%, Na 37%, O 19%"}, {"frequency_cm-1": 230, "symmetry": "Bu (⊥ b)", "relative_intensity": 32, "raman_active": false, "kinetic_energy": "Na 34%, O 34%, Ti 32%"}, {"frequency_cm-1": 232, "symmetry": "Ag", "relative_intensity": null, "raman_active": true, "kinetic_energy": "O 61%, Na 21%, Ti 18%"}, {"frequency_cm-1": 254, "symmetry": "Bg", "relative_intensity": null, "raman_active": true, "kinetic_energy": "O 63%, Ti 37%"}, {"frequency_cm-1": 256, "symmetry": "Ag", "relative_intensity": null, "raman_active": true, "kinetic_energy": "Ti 34%, O 34%, Na 33%"}, {"frequency_cm-1": 257, "symmetry": "Au (∥ b)", "relative_intensity": 6, "raman_active": false, "kinetic_energy": "O 70%, Ti 28%"}, {"frequency_cm-1": 258, "symmetry": "Bu (⊥ b)", "relative_intensity": 5, "raman_active": false, "kinetic_energy": "O 67%, Ti 27%"}, {"frequency_cm-1": 277, "symmetry": "Au (∥ b)", "relative_intensity": 9, "raman_active": false, "kinetic_energy": "O 69%, Ti 30%"}, {"frequency_cm-1": 280, "symmetry": "Bu (⊥ b)", "relative_intensity": 30, "raman_active": false, "kinetic_energy": "Ti 53%, O 40%"}, {"frequency_cm-1": 282, "symmetry": "Ag", "relative_intensity": null, "raman_active": true, "kinetic_energy": "Ti 52%, O 44%"}, {"frequency_cm-1": 284, "symmetry": "Bg", "relative_intensity": null, "raman_active": true, "kinetic_energy": "O 83%, Ti 15%"}, {"frequency_cm-1": 287, "symmetry": "Bu (⊥ b)", "relative_intensity": 3, "raman_active": false, "kinetic_energy": "O 57%, Ti 23%, Na 20%"}, {"frequency_cm-1": 288, "symmetry": "Au (∥ b)", "relative_intensity": 33, "raman_active": false, "kinetic_energy": "O 74%, Ti 26%"}, {"frequency_cm-1": 294, "symmetry": "Ag", "relative_intensity": null, "raman_active": true, "kinetic_energy": "O 71%, Ti 28%"}, {"frequency_cm-1": 299, "symmetry": "Bg", "relative_intensity": null, "raman_active": true, "kinetic_energy": "O 70%, Ti 29%"}, {"frequency_cm-1": 308, "symmetry": "Bu (⊥ b)", "relative_intensity": 2, "raman_active": false, "kinetic_energy": "O 53%, Ti 44%"}, {"frequency_cm-1": 315, "symmetry": "Ag", "relative_intensity": null, "raman_active": true, "kinetic_energy": "O 55%, Ti 37%"}, {"frequency_cm-1": 315, "symmetry": "Bu (⊥ b)", "relative_intensity": 14, "raman_active": false, "kinetic_energy": "O 80%, Ti 18%"}, {"frequency_cm-1": 330, "symmetry": "Bu (⊥ b)", "relative_intensity": 0, "raman_active": false, "kinetic_energy": "O 73%, Ti 26%"}, {"frequency_cm-1": 342, "symmetry": "Ag", "relative_intensity": null, "raman_active": true, "kinetic_energy": "O 52%, Ti 47%"}, {"frequency_cm-1": 350, "symmetry": "Ag", "relative_intensity": null, "raman_active": true, "kinetic_energy": "O 86%"}, {"frequency_cm-1": 383, "symmetry": "Ag", "relative_intensity": null, "raman_active": true, "kinetic_energy": "O 84%, Ti 15%"}, {"frequency_cm-1": 383, "symmetry": "Bu (⊥ b)", "relative_intensity": 7, "raman_active": false, "kinetic_energy": "O 80%, Ti 18%"}, {"frequency_cm-1": 396, "symmetry": "Ag", "relative_intensity": null, "raman_active": true, "kinetic_energy": "O 94%"}, {"frequency_cm-1": 406, "symmetry": "Bu (⊥ b)", "relative_intensity": 5, "raman_active": false, "kinetic_energy": "O 70%, Ti 28%"}, {"frequency_cm-1": 432, "symmetry": "Au (∥ b)", "relative_intensity": 100, "raman_active": false, "kinetic_energy": "O 88%", "motion": "stretches Ti–O"}, {"frequency_cm-1": 445, "symmetry": "Ag", "relative_intensity": null, "raman_active": true, "kinetic_energy": "O 89%"}, {"frequency_cm-1": 463, "symmetry": "Bu (⊥ b)", "relative_intensity": 3, "raman_active": false, "kinetic_energy": "O 95%"}, {"frequency_cm-1": 470, "symmetry": "Bg", "relative_intensity": null, "raman_active": true, "kinetic_energy": "O 89%", "motion": "stretches Ti–O"}, {"frequency_cm-1": 481, "symmetry": "Ag", "relative_intensity": null, "raman_active": true, "kinetic_energy": "O 90%"}, {"frequency_cm-1": 485, "symmetry": "Bu (⊥ b)", "relative_intensity": 1, "raman_active": false, "kinetic_energy": "O 84%, Ti 15%"}, {"frequency_cm-1": 497, "symmetry": "Ag", "relative_intensity": null, "raman_active": true, "kinetic_energy": "O 85%"}, {"frequency_cm-1": 515, "symmetry": "Au (∥ b)", "relative_intensity": 18, "raman_active": false, "kinetic_energy": "O 94%", "motion": "stretches Ti–O"}, {"frequency_cm-1": 547, "symmetry": "Bu (⊥ b)", "relative_intensity": 10, "raman_active": false, "kinetic_energy": "O 75%, Ti 24%", "motion": "stretches Ti–O"}, {"frequency_cm-1": 560, "symmetry": "Bu (⊥ b)", "relative_intensity": 14, "raman_active": false, "kinetic_energy": "O 76%, Ti 22%"}, {"frequency_cm-1": 574, "symmetry": "Bg", "relative_intensity": null, "raman_active": true, "kinetic_energy": "O 97%", "motion": "stretches Ti–O"}, {"frequency_cm-1": 575, "symmetry": "Ag", "relative_intensity": null, "raman_active": true, "kinetic_energy": "O 72%, Ti 27%", "motion": "stretches Ti–O"}, {"frequency_cm-1": 617, "symmetry": "Au (∥ b)", "relative_intensity": 0, "raman_active": false, "kinetic_energy": "O 98%", "motion": "stretches Ti–O"}, {"frequency_cm-1": 642, "symmetry": "Bg", "relative_intensity": null, "raman_active": true, "kinetic_energy": "O 99%", "motion": "stretches Ti–O"}, {"frequency_cm-1": 666, "symmetry": "Bu (⊥ b)", "relative_intensity": 45, "raman_active": false, "kinetic_energy": "O 67%, Ti 33%", "motion": "stretches Ti–O"}, {"frequency_cm-1": 685, "symmetry": "Ag", "relative_intensity": null, "raman_active": true, "kinetic_energy": "O 69%, Ti 31%", "motion": "stretches Ti–O"}, {"frequency_cm-1": 718, "symmetry": "Bu (⊥ b)", "relative_intensity": 11, "raman_active": false, "kinetic_energy": "O 89%", "motion": "stretches Ti–O"}, {"frequency_cm-1": 743, "symmetry": "Ag", "relative_intensity": null, "raman_active": true, "kinetic_energy": "O 89%", "motion": "stretches Ti–O"}, {"frequency_cm-1": 817, "symmetry": "Bu (⊥ b)", "relative_intensity": 30, "raman_active": false, "kinetic_energy": "O 79%, Ti 21%", "motion": "stretches Ti–O"}, {"frequency_cm-1": 842, "symmetry": "Ag", "relative_intensity": null, "raman_active": true, "kinetic_energy": "O 80%, Ti 20%", "motion": "stretches Ti–O"}, {"frequency_cm-1": 887, "symmetry": "Ag", "relative_intensity": null, "raman_active": true, "kinetic_energy": "O 77%, Ti 23%", "motion": "stretches Ti–O"}, {"frequency_cm-1": 910, "symmetry": "Bu (⊥ b)", "relative_intensity": 11, "raman_active": false, "kinetic_energy": "O 82%, Ti 18%", "motion": "stretches Ti–O"}]}, "structure": {"cell": {"a": 8.553, "b": 3.785, "c": 9.135, "beta": 101.77}, "sites": [["Na", "2e", -0.001, 0.25, 0.1583], ["Na", "2e", 0.1818, 0.25, 0.5872], ["Ti", "2e", 0.5309, 0.25, 0.28], ["Ti", "2e", 0.6474, 0.25, 0.9851], ["Ti", "2e", 0.7496, 0.25, 0.676], ["O", "2e", 0.3034, 0.25, 0.3169], ["O", "2e", 0.415, 0.25, 0.0436], ["O", "2e", 0.5152, 0.25, 0.7534], ["O", "2e", 0.6497, 0.25, 0.4625], ["O", "2e", 0.7188, 0.25, 0.1878], ["O", "2e", 0.8255, 0.25, 0.909], ["O", "2e", 0.9446, 0.25, 0.6536]], "relaxed_in": "r²SCAN", "starting_structure": "a measured one from the Crystallography Open Database"}, "ground_state": {"method": "r²SCAN", "program": "dft", "energy_above_hull_meV_per_atom": 8, "magnetic_order": "none"}, "notes_on_the_results": {"notes": ["The Born charges, as means over directions and each element's atoms, are 1.19 for Na, 4.83 for Ti and −2.41 for O. A line's dipole needn't follow from the mean Born charges, since their principal values run from 0.86 to 1.67 for Na, from 2.73 to 5.78 for Ti and from −5.50 to −0.81 for O."]}, "run_times": {"this_property": ["r²SCAN DFPT Γ-point phonons, permittivity and Born charges with their ground state (24 atoms, 36 k-points, further k-points of its own for the field's response): 43 s on 16 vCPUs (AMD EPYC).", "r²SCAN DFPT Γ-point phonons with their ground state (24 atoms, 120 k-points): 1.7 min on 16 vCPUs (AMD EPYC).", "Together these used 39 vCPU-minutes."]}}